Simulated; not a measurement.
{"property": "energy of a planar fault", "host": "GaSb", "host_structure": "zinc-blende", "fault": "intrinsic stacking fault on (1 1 1)", "series": ["The intrinsic stacking fault on (1 1 1) in zinc-blende crystals", "Planar faults in zinc-blende GaSb"], "definition": "The energy is the excess over the perfect crystal, for each unit of the fault's area.", "method": "r²SCAN, with plane waves and PAW, in a periodic cell of 28 atoms with no vacuum, and one fault in its 50 Å. The stacking defines the structure, so none was searched for. The atoms and the cell relaxed along the normal, keeping the threefold symmetry. The plane waves faded out smoothly about a cutoff of 360 eV, with Gaussian smearing of 0.01 eV, and energies are taken to zero width. It was relaxed on 6×6×1 k-points, and its energy is on 11×11×1. The DFT code's search for lower electronic states ran on each final structure, and included magnetic ones. HSE06, PBEsol and LDA repeated it as single points on r²SCAN's structures, at 300, 300 and 300 eV. The structures were scaled by 0.997 for PBEsol and 0.986 for LDA, which brings the pure host to that functional's own volume. HSE06 took the coarser mesh, and its energies add r²SCAN's change from that to the finer one. TASK gave band edges alone. There is no spin–orbit coupling, and no vibration or temperature. Neighbours are listed out to 3.24 Å, or to 1.22 times the nearest one's distance if that is more.", "known_errors": "Against measured intrinsic, I2 and single Shockley faults in 20 semiconductors, the median error was 10% (6 mJ/m²) in r²SCAN, 11% in HSE06, 18% in PBEsol and 29% in LDA. r²SCAN missed by a factor of 1.7 to 4.6 in ZnO, where it was low, and in GaN, InN, BeO, ZnS and ZnSe, where it was high. Other stackings' energies weren't checked. Cells half as long again moved 14 faults' energies by 1.2 mJ/m² (0.5%) on average, and at most by 9 (2.5%).", "fault_energy_mJ_per_m2": {"r2SCAN": 48.8, "HSE06": 43.8, "PBEsol": 45.9, "LDA": 48.0}, "agreement": "The methods agree on the sign. They span 5, or 11% of their mean size.", "beyond_DFT": {"about": "The random-phase approximation on r²SCAN's orbitals, in the DFT code, for unrelaxed and evenly spaced layers in a cell of 16 atoms, on 8×8×1 k-points, at 570 eV with screening to 300. The estimate adds its difference from r²SCAN there to r²SCAN's relaxed energy. On 19 measured faults such estimates had a median error of 16% (4 mJ/m²), against about 10% for r²SCAN.", "in_that_cell_mJ_per_m2": {"r2SCAN": 49.5, "RPA": 43.2}, "RPA_estimate_mJ_per_m2": 42.5}, "band_edges": {"about": "These are one-electron levels of the repeated cell, with no exciton. Each shift is from the perfect crystal's edge, aligned by the atoms' potentials midway between faults, and a narrowing over the gap means that the bands overlap. r²SCAN looked for the edges at the crystal's valleys and along lines of the plane's zone, and the other functionals took its best k-points, which are in the cell's first two reciprocal vectors. A share is a level's within 4 Å of a fault's middle, where 14% of the atoms lie. A level that the fault binds weakly or repels depends on the faults' spacing, and on the field that their steps of potential leave between them. A shift away from the gap comes from the repetition, and a lone fault has none. Against 12 measured falls of an exciton's energy at stacking faults, HSE06's narrowing had a median error of 23% (0.03 eV). It was within 15% for six of seven faults in 4H-SiC and 78% too large for the (4,1) fault, and 31 to 52% too small in GaN, ZnO and GaAs. Other boundaries' levels weren't checked. Cells half as long again moved five narrowings by 0.02 eV (14%) on average, and more than doubled 3C-SiC's, which is polar.", "HSE06": {"perfect_gap_eV": 0.764, "narrowing_eV": 0.005, "last_filled_level": {"shift_eV": 0.016, "share_near_a_fault": 0.31, "k_in_the_plane": [0.0, 0.0]}, "first_empty_level": {"shift_eV": 0.011, "share_near_a_fault": 0.12, "k_in_the_plane": [0.0, 0.0]}}, "r2SCAN": {"perfect_gap_eV": 0.42, "narrowing_eV": 0.013, "last_filled_level": {"shift_eV": 0.024, "share_near_a_fault": 0.3, "k_in_the_plane": [0.0, 0.0]}, "first_empty_level": {"shift_eV": 0.012, "share_near_a_fault": 0.12, "k_in_the_plane": [0.0, 0.0]}}, "TASK": {"perfect_gap_eV": 0.866, "narrowing_eV": 0.01, "last_filled_level": {"shift_eV": 0.021, "share_near_a_fault": 0.28, "k_in_the_plane": [0.0, 0.0]}, "first_empty_level": {"shift_eV": 0.01, "share_near_a_fault": 0.12, "k_in_the_plane": [0.0, 0.0]}}, "agreement_on_the_narrowing": "A method is within 0.01 of zero, so the sign is unsure. They span 0.008, or 86% of their mean size."}, "rise_in_an_electron's_potential_energy_across_the_fault_towards_the_cation_face_eV": {"r2SCAN": -0.018, "HSE06": -0.016, "PBEsol": -0.019, "LDA": -0.021}, "at_the_fault_r2SCAN": {"energy_for_each_cell_of_the_plane_meV": 49.6, "area_of_that_cell_ang2": 16.28, "on_the_coarser_mesh_mJ_per_m2": 47.4, "expansion_along_the_normal_ang": 0.027, "before_relaxing_mJ_per_m2": 50.2, "layers_by_cubic_or_hexagonal_stacking": "cccccchhcccccc", "nearest_inequivalent_atoms": [{"element": "Sb", "height_ang": -4.0, "stacking": "cubic", "neighbours_ang": "4 Ga at 2.656", "bader_charge_e": -0.38}, {"element": "Ga", "height_ang": -3.12, "stacking": "hexagonal", "neighbours_ang": "3 Sb at 2.657, 1 Sb at 2.670", "bader_charge_e": 0.38}, {"element": "Sb", "height_ang": -0.45, "stacking": "hexagonal", "neighbours_ang": "3 Ga at 2.658, 1 Ga at 2.670", "bader_charge_e": -0.39}, {"element": "Ga", "height_ang": 0.45, "stacking": "hexagonal", "neighbours_ang": "3 Sb at 2.658, 1 Sb at 2.668", "bader_charge_e": 0.38}, {"element": "Sb", "height_ang": 3.12, "stacking": "hexagonal", "neighbours_ang": "3 Ga at 2.657, 1 Ga at 2.668", "bader_charge_e": -0.38}, {"element": "Ga", "height_ang": 4.0, "stacking": "cubic", "neighbours_ang": "4 Sb at 2.656", "bader_charge_e": 0.38}]}, "perfect_crystal_r2SCAN": {"space_group": "F-43m (216)", "unstrained_cell_to_which_the_indices_refer": {"a_ang": 6.132, "b_ang": 6.132, "c_ang": 6.132, "alpha": 90.0, "beta": 90.0, "gamma": 90.0}, "bulk_modulus_at_fixed_shape_and_sites_GPa": 54, "unstrained_gap_eV": 0.42, "atoms": [{"element": "Sb", "neighbours_ang": "4 Ga at 2.655", "bader_charge_e": -0.38}, {"element": "Ga", "neighbours_ang": "4 Sb at 2.655", "bader_charge_e": 0.38}]}, "structure_r2SCAN": {"space_group": "P3m1 (156)", "cell_ang": [[4.336, 0.0, 0.0], [2.168, 3.755, 0.0], [0.0, 0.0, 49.596]], "atoms_ang": ["Ga 0.000 0.000 -0.015", "Sb 0.000 0.000 2.641", "Ga 4.336 2.504 3.525", "Sb 4.336 2.504 6.181", "Ga 2.168 1.252 7.065", "Sb 2.168 1.252 9.721", "Ga 0.000 0.000 10.604", "Sb 0.000 0.000 13.260", "Ga 4.336 2.504 14.144", "Sb 4.336 2.504 16.800", "Ga 2.168 1.252 17.684", "Sb 2.168 1.252 20.338", "Ga 0.000 0.000 21.227", "Sb 0.000 0.000 23.896", "Ga 2.168 1.252 24.789", "Sb 2.168 1.252 27.458", "Ga 0.000 0.000 28.346", "Sb 0.000 0.000 31.000", "Ga 4.336 2.504 31.883", "Sb 4.336 2.504 34.539", "Ga 2.168 1.252 35.422", "Sb 2.168 1.252 38.078", "Ga 0.000 0.000 38.962", "Sb 0.000 0.000 41.618", "Ga 4.336 2.504 42.502", "Sb 4.336 2.504 45.158", "Ga 2.168 1.252 46.041", "Sb 2.168 1.252 48.697"]}, "run_times": ["r²SCAN relaxation of the perfect crystal, in the DFT code (2 atoms): 9 s on 8 vCPUs (AMD EPYC).", "r²SCAN relaxation of a fault, with single points of it and of the perfect crystal, in the DFT code (28 atoms): 165 s on 16 vCPUs (AMD EPYC).", "HSE06 single points on r²SCAN's structures, in the DFT code (28 atoms): 41 s on one H200.", "PBEsol search for the perfect crystal's volume, in the DFT code (2 atoms): 5 s on 8 vCPUs (AMD EPYC).", "PBEsol single points on r²SCAN's structures, in the DFT code (28 atoms): 103 s on 16 vCPUs (AMD EPYC).", "LDA search for the perfect crystal's volume, in the DFT code (2 atoms): 4 s on 8 vCPUs (AMD EPYC).", "LDA single points on r²SCAN's structures, in the DFT code (28 atoms): 66 s on 16 vCPUs (AMD EPYC).", "TASK single points on r²SCAN's structures, in the DFT code (28 atoms): 143 s on 16 vCPUs (AMD EPYC).", "r²SCAN single points with the RPA's energy, on short unrelaxed cells, in the DFT code (16 atoms): 63 s on one H200."]}